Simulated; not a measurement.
{"material": "amorphous Y₀.₈Ta₀.₂O₁.₇ on GaN", "family": "amorphous insulators on GaN and silicon carbide", "design": {"channel": "GaN", "host": "Y", "guest": "Ta", "share": 0.2, "nitrogen": 0}, "what": "one periodic stack of amorphous Y₀.₈Ta₀.₂O₁.₇ and GaN(0001), with two interfaces", "formula": "Ga120Ta8Y32H18N120O77", "method": "Quenched from the melt with the learned potential PET-MAD, and partly relaxed in r²SCAN with the channel's inner planes held. The barriers use this stack's line-up, HSE06 edges for the channel, and dielectric-dependent PBE0 edges for the vibrating glass. The channel is two mirrored halves, whose backs are capped with hydrogen and face each other across a gap.", "check_against_measurements": {"summary": "Barriers for holes were compared with 18 photoemission values from three groups, mostly of simple oxides on GaN. A change of insulator within one group's values was 0.63 eV off, against 1.03 eV for predicting no change, but among the metal oxides alone it was hardly better than predicting no change. Barriers for electrons failed the same check (1.6 eV off, no better than no change), and oxynitrides, the interface's own dipole and the other properties are unchecked.", "properties": {"barrier for holes": {"bar": "missed, with an error in a change of 0.63 eV, where 0.5 was allowed and predicting no change gives 1.03", "least_change_taken_as_resolved": "0.65 eV"}}, "failed": {"barrier for electrons": "an error in a change of 1.63 eV, against a bar of 0.50 and 1.60 for predicting no change"}}, "known_limit": "Against 12 measured cases on GaN and SiC, ten of this method's conduction edges were within about 0.8 eV, as often high as low. MgO's was about 3 eV too low, and that of an oxide of Al and Ti 1.5 eV too high. So a change in the barrier for electrons between insulators was no better than predicting none.", "caveats": ["By our own rule, a cell is partly crystallised if its cations' strongest Bragg peak is over half a perfect crystal's. Glassy ones have 0.15 to 0.4 of it, and some lie between.", "The hybrid's gaps of these glasses can miss those of real films by about 2 eV either way. Silica's is 9.9 eV against a measured 8.9 (Afanas'ev and Stesmans, 2000), and MgO's barriers on GaN are 2.3 eV for holes and 0.1 for electrons, against a measured 1.2 and 2.8 (Supardan and colleagues, 2019)."], "quench_ps": 13.8, "partly_crystallised": false, "strongest_bragg_peak_of_the_cations": 0.3, "barriers_ev": {"electrons": 1.479, "holes": 1.205}, "r2scan_gap_at_one_k_point_ev": 2.202, "largest_force_left_ev_angstrom": 0.101, "structure_from_learned_potential": {"lattice_angstrom": [[9.567, 5.524, 0.0], [-9.567, 5.524, 0.0], [0.0, 0.0, 45.797]], "sites_fractional": [["Ga", 0.001, 0.494, 0.6133], ["Ga", 0.1706, 0.8381, 0.6102], ["Ga", 0.0041, 0.9998, 0.6153], ["Ga", 0.1722, 0.3318, 0.6099], ["Ga", 0.327, 0.6603, 0.6163], ["Ga", 0.3353, 0.1697, 0.611], ["Ga", 0.5116, 0.5129, 0.6113], ["Ga", 0.6701, 0.8346, 0.6157], ["Ga", 0.5002, 0.004, 0.6135], ["Ga", 0.664, 0.3359, 0.6124], ["Ga", 0.8441, 0.6669, 0.6115], ["Ga", 0.8343, 0.169, 0.6112], ["N", 0.1657, 0.6642, 0.5994], ["N", 0.3392, 0.0048, 0.5975], ["N", 0.1654, 0.1629, 0.5978], ["N", 0.3382, 0.5045, 0.5988], ["N", 0.4979, 0.8314, 0.602], ["N", 0.502, 0.3395, 0.5981], ["N", 0.6796, 0.6769, 0.598], ["N", 0.8361, 0.0019, 0.6004], ["N", 0.667, 0.1687, 0.5988], ["N", 0.8352, 0.4942, 0.5985], ["N", 0.0039, 0.8382, 0.5977], ["N", 0.0027, 0.3312, 0.5982], ["Ga", 0.1668, 0.6658, 0.5564], ["Ga", 0.3346, 0.0008, 0.5554], ["Ga", 0.1656, 0.165, 0.5556], ["Ga", 0.3345, 0.5016, 0.556], ["Ga", 0.4996, 0.8325, 0.5575], ["Ga", 0.5004, 0.3343, 0.5557], ["Ga", 0.6689, 0.6688, 0.5559], ["Ga", 0.8339, 0.9994, 0.5569], ["Ga", 0.6662, 0.1668, 0.556], ["Ga", 0.8337, 0.499, 0.5559], ["Ga", 0.0002, 0.8346, 0.5557], ["Ga", 0.0001, 0.3333, 0.5555], ["N", 0.0, 0.5, 0.542], ["N", 0.1667, 0.8333, 0.542], ["N", 0.0, 0.0, 0.542], ["N", 0.1667, 0.3333, 0.542], ["N", 0.3333, 0.6667, 0.542], ["N", 0.3333, 0.1667, 0.542], ["N", 0.5, 0.5, 0.542], ["N", 0.6667, 0.8333, 0.542], ["N", 0.5, 0.0, 0.542], ["N", 0.6667, 0.3333, 0.542], ["N", 0.8333, 0.6667, 0.542], ["N", 0.8333, 0.1667, 0.542], ["Ga", 0.0, 0.5, 0.4992], ["Ga", 0.1667, 0.8333, 0.4992], ["Ga", 0.0, 0.0, 0.4992], ["Ga", 0.1667, 0.3333, 0.4992], ["Ga", 0.3333, 0.6667, 0.4992], ["Ga", 0.3333, 0.1667, 0.4992], ["Ga", 0.5, 0.5, 0.4992], ["Ga", 0.6667, 0.8333, 0.4992], ["Ga", 0.5, 0.0, 0.4992], ["Ga", 0.6667, 0.3333, 0.4992], ["Ga", 0.8333, 0.6667, 0.4992], ["Ga", 0.8333, 0.1667, 0.4992], ["N", 0.1667, 0.6667, 0.4853], ["N", 0.3333, 1.0, 0.4853], ["N", 0.1667, 0.1667, 0.4853], ["N", 0.3333, 0.5, 0.4853], ["N", 0.5, 0.8333, 0.4853], ["N", 0.5, 0.3333, 0.4853], ["N", 0.6667, 0.6667, 0.4853], ["N", 0.8333, 1.0, 0.4853], ["N", 0.6667, 0.1667, 0.4853], ["N", 0.8333, 0.5, 0.4853], ["N", 0.0, 0.8333, 0.4853], ["N", 1.0, 0.3333, 0.4853], ["Ga", 0.1667, 0.6667, 0.4425], ["Ga", 0.3333, 1.0, 0.4425], ["Ga", 0.1667, 0.1667, 0.4425], ["Ga", 0.3333, 0.5, 0.4425], ["Ga", 0.5, 0.8333, 0.4425], ["Ga", 0.5, 0.3333, 0.4425], ["Ga", 0.6667, 0.6667, 0.4425], ["Ga", 0.8333, 1.0, 0.4425], ["Ga", 0.6667, 0.1667, 0.4425], ["Ga", 0.8333, 0.5, 0.4425], ["Ga", 0.0, 0.8333, 0.4425], ["Ga", 1.0, 0.3333, 0.4425], ["N", 0.0, 0.5, 0.4285], ["N", 0.1667, 0.8333, 0.4285], ["N", 0.0, 0.0, 0.4285], ["N", 0.1667, 0.3333, 0.4285], ["N", 0.3333, 0.6667, 0.4285], ["N", 0.3333, 0.1667, 0.4285], ["N", 0.5, 0.5, 0.4285], ["N", 0.6667, 0.8333, 0.4285], ["N", 0.5, 0.0, 0.4285], ["N", 0.6667, 0.3333, 0.4285], ["N", 0.8333, 0.6667, 0.4285], ["N", 0.8333, 0.1667, 0.4285], ["Ga", 0.0, 0.5, 0.3858], ["Ga", 0.1667, 0.8333, 0.3858], ["Ga", 0.0, 0.0, 0.3858], ["Ga", 0.1667, 0.3333, 0.3858], ["Ga", 0.3333, 0.6667, 0.3858], ["Ga", 0.3333, 0.1667, 0.3858], ["Ga", 0.5, 0.5, 0.3858], ["Ga", 0.6667, 0.8333, 0.3858], ["Ga", 0.5, 0.0, 0.3858], ["Ga", 0.6667, 0.3333, 0.3858], ["Ga", 0.8333, 0.6667, 0.3858], ["Ga", 0.8333, 0.1667, 0.3858], ["N", 0.1667, 0.6667, 0.3718], ["N", 0.3333, 1.0, 0.3718], ["N", 0.1667, 0.1667, 0.3718], ["N", 0.3333, 0.5, 0.3718], ["N", 0.5, 0.8333, 0.3718], ["N", 0.5, 0.3333, 0.3718], ["N", 0.6667, 0.6667, 0.3718], ["N", 0.8333, 1.0, 0.3718], ["N", 0.6667, 0.1667, 0.3718], ["N", 0.8333, 0.5, 0.3718], ["N", 0.0, 0.8333, 0.3718], ["N", 1.0, 0.3333, 0.3718], ["H", 0.3333, 1.0, 0.3496], ["H", 0.1667, 0.1667, 0.3496], ["H", 0.3333, 0.5, 0.3496], ["H", 0.5, 0.8333, 0.3496], ["H", 0.6667, 0.6667, 0.3496], ["H", 0.6667, 0.1667, 0.3496], ["H", 0.8333, 0.5, 0.3496], ["H", 0.0, 0.8333, 0.3496], ["H", 1.0, 0.3333, 0.3496], ["Ga", 0.0028, 0.4998, 0.999], ["Ga", 0.1619, 0.8336, 0.9997], ["Ga", 0.0034, 0.0024, 0.0019], ["Ga", 0.1668, 0.3341, 0.0006], ["Ga", 0.3305, 0.6681, 0.0015], ["Ga", 0.3407, 0.1778, 0.9989], ["Ga", 0.4946, 0.506, 0.0041], ["Ga", 0.6665, 0.8369, 0.0022], ["Ga", 0.4983, 0.0009, 0.9988], ["Ga", 0.6708, 0.3347, 0.0002], ["Ga", 0.8245, 0.662, 0.9999], ["Ga", 0.8375, 0.1686, 0.9991], ["N", 0.1644, 0.6683, 0.014], ["N", 0.3317, 0.0038, 0.0125], ["N", 0.1715, 0.1706, 0.0145], ["N", 0.3267, 0.5013, 0.0159], ["N", 0.4992, 0.8361, 0.0144], ["N", 0.5062, 0.3416, 0.0143], ["N", 0.6653, 0.6707, 0.0153], ["N", 0.834, 0.0022, 0.0141], ["N", 0.6676, 0.1654, 0.0132], ["N", 0.8368, 0.5009, 0.0137], ["N", 0.9943, 0.8296, 0.0139], ["N", 0.9994, 0.3339, 0.0141], ["Ga", 0.1658, 0.6665, 0.0566], ["Ga", 0.3332, 0.0006, 0.0559], ["Ga", 0.1681, 0.1677, 0.0568], ["Ga", 0.3316, 0.4999, 0.0578], ["Ga", 0.4998, 0.8341, 0.0569], ["Ga", 0.5009, 0.3336, 0.0569], ["Ga", 0.6675, 0.6676, 0.0576], ["Ga", 0.8337, 0.0009, 0.0569], ["Ga", 0.667, 0.1662, 0.0562], ["Ga", 0.8342, 0.5, 0.0564], ["Ga", 0.9993, 0.8324, 0.0566], ["Ga", 0.9998, 0.3336, 0.0566], ["N", 0.0, 0.5, 0.0707], ["N", 0.1667, 0.8333, 0.0707], ["N", 0.0, 0.0, 0.0707], ["N", 0.1667, 0.3333, 0.0707], ["N", 0.3333, 0.6667, 0.0707], ["N", 0.3333, 0.1667, 0.0707], ["N", 0.5, 0.5, 0.0707], ["N", 0.6667, 0.8333, 0.0707], ["N", 0.5, 0.0, 0.0707], ["N", 0.6667, 0.3333, 0.0707], ["N", 0.8333, 0.6667, 0.0707], ["N", 0.8333, 0.1667, 0.0707], ["Ga", 0.0, 0.5, 0.1134], ["Ga", 0.1667, 0.8333, 0.1134], ["Ga", 0.0, 0.0, 0.1134], ["Ga", 0.1667, 0.3333, 0.1134], ["Ga", 0.3333, 0.6667, 0.1134], ["Ga", 0.3333, 0.1667, 0.1134], ["Ga", 0.5, 0.5, 0.1134], ["Ga", 0.6667, 0.8333, 0.1134], ["Ga", 0.5, 0.0, 0.1134], ["Ga", 0.6667, 0.3333, 0.1134], ["Ga", 0.8333, 0.6667, 0.1134], ["Ga", 0.8333, 0.1667, 0.1134], ["N", 0.1667, 0.6667, 0.1274], ["N", 0.3333, 1.0, 0.1274], ["N", 0.1667, 0.1667, 0.1274], ["N", 0.3333, 0.5, 0.1274], ["N", 0.5, 0.8333, 0.1274], ["N", 0.5, 0.3333, 0.1274], ["N", 0.6667, 0.6667, 0.1274], ["N", 0.8333, 1.0, 0.1274], ["N", 0.6667, 0.1667, 0.1274], ["N", 0.8333, 0.5, 0.1274], ["N", 0.0, 0.8333, 0.1274], ["N", 1.0, 0.3333, 0.1274], ["Ga", 0.1667, 0.6667, 0.1701], ["Ga", 0.3333, 1.0, 0.1701], ["Ga", 0.1667, 0.1667, 0.1701], ["Ga", 0.3333, 0.5, 0.1701], ["Ga", 0.5, 0.8333, 0.1701], ["Ga", 0.5, 0.3333, 0.1701], ["Ga", 0.6667, 0.6667, 0.1701], ["Ga", 0.8333, 1.0, 0.1701], ["Ga", 0.6667, 0.1667, 0.1701], ["Ga", 0.8333, 0.5, 0.1701], ["Ga", 0.0, 0.8333, 0.1701], ["Ga", 1.0, 0.3333, 0.1701], ["N", 0.0, 0.5, 0.1841], ["N", 0.1667, 0.8333, 0.1841], ["N", 0.0, 0.0, 0.1841], ["N", 0.1667, 0.3333, 0.1841], ["N", 0.3333, 0.6667, 0.1841], ["N", 0.3333, 0.1667, 0.1841], ["N", 0.5, 0.5, 0.1841], ["N", 0.6667, 0.8333, 0.1841], ["N", 0.5, 0.0, 0.1841], ["N", 0.6667, 0.3333, 0.1841], ["N", 0.8333, 0.6667, 0.1841], ["N", 0.8333, 0.1667, 0.1841], ["Ga", 0.0, 0.5, 0.2268], ["Ga", 0.1667, 0.8333, 0.2268], ["Ga", 0.0, 0.0, 0.2268], ["Ga", 0.1667, 0.3333, 0.2268], ["Ga", 0.3333, 0.6667, 0.2268], ["Ga", 0.3333, 0.1667, 0.2268], ["Ga", 0.5, 0.5, 0.2268], ["Ga", 0.6667, 0.8333, 0.2268], ["Ga", 0.5, 0.0, 0.2268], ["Ga", 0.6667, 0.3333, 0.2268], ["Ga", 0.8333, 0.6667, 0.2268], ["Ga", 0.8333, 0.1667, 0.2268], ["N", 0.1667, 0.6667, 0.2408], ["N", 0.3333, 1.0, 0.2408], ["N", 0.1667, 0.1667, 0.2408], ["N", 0.3333, 0.5, 0.2408], ["N", 0.5, 0.8333, 0.2408], ["N", 0.5, 0.3333, 0.2408], ["N", 0.6667, 0.6667, 0.2408], ["N", 0.8333, 1.0, 0.2408], ["N", 0.6667, 0.1667, 0.2408], ["N", 0.8333, 0.5, 0.2408], ["N", 0.0, 0.8333, 0.2408], ["N", 1.0, 0.3333, 0.2408], ["H", 0.3333, 1.0, 0.2631], ["H", 0.1667, 0.1667, 0.2631], ["H", 0.3333, 0.5, 0.2631], ["H", 0.5, 0.8333, 0.2631], ["H", 0.6667, 0.6667, 0.2631], ["H", 0.6667, 0.1667, 0.2631], ["H", 0.8333, 0.5, 0.2631], ["H", 0.0, 0.8333, 0.2631], ["H", 1.0, 0.3333, 0.2631], ["O", 0.3159, 0.033, 0.9102], ["Y", 0.674, 0.1658, 0.933], ["Y", 0.565, 0.4275, 0.9403], ["O", 0.0817, 0.8274, 0.834], ["Y", 0.1275, 0.2603, 0.8687], ["O", 0.4587, 0.5942, 0.852], ["O", 0.4739, 0.5353, 0.9645], ["Y", 0.6142, 0.9574, 0.7451], ["O", 0.006, 0.9967, 0.6565], ["O", 0.515, 0.0289, 0.6549], ["O", 0.2727, 0.8537, 0.7025], ["O", 0.02, 0.2485, 0.6998], ["Ta", 0.9943, 0.8042, 0.8742], ["O", 0.3461, 0.6884, 0.9612], ["Y", 0.3105, 0.651, 0.8684], ["O", 0.1865, 0.3373, 0.65], ["O", 0.6532, 0.0303, 0.6995], ["Y", 0.4648, 0.0414, 0.805], ["O", 0.1283, 0.5098, 0.8435], ["O", 0.7707, 0.8413, 0.7142], ["O", 0.5682, 0.1147, 0.8873], ["O", 0.0142, 0.013, 0.9626], ["Y", 0.4247, 0.3863, 0.803], ["Y", 0.9569, 0.6526, 0.9354], ["O", 0.4961, 0.9981, 0.9583], ["O", 0.364, 0.1053, 0.8448], ["Y", 0.0688, 0.6742, 0.6756], ["Y", 0.7493, 0.3757, 0.8025], ["O", 0.3826, 0.197, 0.7092], ["O", 0.5229, 0.2558, 0.7929], ["O", 0.1179, 0.7217, 0.8908], ["Y", 0.8557, 0.9688, 0.9307], ["O", 0.7158, 0.7683, 0.7799], ["O", 0.145, 0.4511, 0.9009], ["O", 0.8553, 0.6066, 0.8913], ["O", 0.6409, 0.3187, 0.6539], ["Y", 0.5804, 0.6069, 0.7461], ["O", 0.5551, 0.5501, 0.6501], ["O", 0.2498, 0.0149, 0.7918], ["O", 0.9916, 0.7628, 0.771], ["O", 0.9542, 0.7274, 0.7068], ["Ta", 0.0286, 0.3454, 0.933], ["O", 0.2462, 0.7408, 0.7691], ["O", 0.4212, 0.3702, 0.7554], ["O", 0.9837, 0.8727, 0.9122], ["O", 0.5726, 0.3573, 0.8937], ["O", 0.6814, 0.8471, 0.6563], ["Y", 0.8367, 0.7039, 0.8082], ["Ta", 0.4223, 0.1715, 0.8821], ["O", 0.1181, 0.0235, 0.7278], ["Y", 0.7486, 0.6864, 0.6785], ["O", 0.3556, 0.7857, 0.8301], ["O", 0.633, 0.511, 0.8237], ["Y", 0.266, 0.5808, 0.7476], ["Y", 0.9108, 0.5826, 0.7417], ["O", 0.0111, 0.491, 0.9575], ["O", 0.6905, 0.9382, 0.8445], ["O", 0.5975, 0.9452, 0.7921], ["Y", 0.9317, 0.2988, 0.7429], ["Y", 0.188, 0.1178, 0.9317], ["O", 0.3661, 0.2301, 0.9598], ["Y", 0.4513, 0.3712, 0.6765], ["Ta", 0.1406, 0.4221, 0.6795], ["O", 0.9753, 0.9877, 0.803], ["Y", 0.6361, 0.5661, 0.8697], ["O", 0.0218, 0.47, 0.654], ["Y", 0.9175, 0.905, 0.7502], ["Ta", 0.1432, 0.0321, 0.8221], ["O", 0.0784, 0.0168, 0.8639], ["Y", 0.5262, 0.7455, 0.8138], ["Y", 0.852, 0.0216, 0.6822], ["O", 0.9771, 0.4853, 0.7747], ["O", 0.8542, 0.172, 0.9578], ["Y", 0.9569, 0.4765, 0.8715], ["O", 0.3011, 0.4448, 0.7028], ["O", 0.5792, 0.6153, 0.9136], ["O", 0.8837, 0.6543, 0.6498], ["O", 0.6604, 0.835, 0.9594], ["O", 0.1891, 0.8564, 0.6493], ["O", 0.902, 0.5478, 0.831], ["Y", 0.238, 0.91, 0.7468], ["O", 0.1448, 0.8128, 0.9594], ["O", 0.73, 0.0264, 0.9045], ["Y", 0.2076, 0.0143, 0.6797], ["O", 0.4326, 0.7593, 0.9092], ["O", 0.1363, 0.352, 0.7586], ["O", 0.9092, 0.212, 0.856], ["O", 0.819, 0.1816, 0.6535], ["O", 0.8577, 0.0691, 0.7541], ["O", 0.7825, 0.623, 0.9605], ["Y", 0.5517, 0.2738, 0.743], ["Y", 0.8154, 0.0843, 0.802], ["O", 0.7387, 0.2974, 0.7106], ["O", 0.303, 0.2519, 0.892], ["O", 0.2173, 0.2329, 0.8258], ["O", 0.7586, 0.2183, 0.7749], ["O", 0.467, 0.0405, 0.7534], ["O", 0.0287, 0.1783, 0.9134], ["O", 0.3324, 0.181, 0.6505], ["O", 0.1552, 0.3401, 0.9605], ["O", 0.6686, 0.3261, 0.9599], ["O", 0.0873, 0.5234, 0.712], ["Ta", 0.6782, 0.191, 0.6745], ["O", 0.2985, 0.6414, 0.6579], ["Y", 0.2227, 0.254, 0.7325], ["Y", 0.3191, 0.8532, 0.9315], ["Y", 0.4461, 0.8288, 0.6823], ["O", 0.6219, 0.5106, 0.708], ["O", 0.8248, 0.7644, 0.855], ["O", 0.8677, 0.3344, 0.9103], ["Y", 0.1221, 0.6555, 0.8091], ["Ta", 0.7183, 0.0895, 0.8659], ["O", 0.4203, 0.579, 0.7821], ["Ta", 0.5022, 0.6918, 0.9399], ["O", 0.4738, 0.7416, 0.7267], ["O", 0.6742, 0.1762, 0.8328], ["O", 0.7196, 0.5038, 0.7657]]}, "structure_after_r2scan": {"lattice_angstrom": [[9.567, 5.524, 0.0], [-9.567, 5.524, 0.0], [0.0, 0.0, 45.797]], "sites_fractional": [["Ga", 0.9991, 0.492, 0.6126], ["Ga", 0.1679, 0.8357, 0.6104], ["Ga", 0.002, 0.9984, 0.6153], ["Ga", 0.1709, 0.3307, 0.6115], ["Ga", 0.3265, 0.66, 0.6163], ["Ga", 0.3351, 0.1678, 0.6114], ["Ga", 0.5089, 0.5061, 0.6108], ["Ga", 0.6696, 0.8298, 0.6149], ["Ga", 0.4983, 0.0009, 0.6129], ["Ga", 0.6654, 0.3334, 0.6116], ["Ga", 0.8409, 0.6648, 0.611], ["Ga", 0.8322, 0.1647, 0.6115], ["N", 0.1643, 0.6626, 0.5993], ["N", 0.3368, 0.002, 0.5976], ["N", 0.1651, 0.1632, 0.5983], ["N", 0.3361, 0.5017, 0.5992], ["N", 0.4981, 0.8297, 0.6017], ["N", 0.5017, 0.3349, 0.5976], ["N", 0.6757, 0.6712, 0.5976], ["N", 0.8346, 0.999, 0.5999], ["N", 0.6661, 0.1648, 0.5984], ["N", 0.8352, 0.4935, 0.5978], ["N", 0.0019, 0.8367, 0.5977], ["N", 0.0016, 0.3285, 0.5986], ["Ga", 0.1667, 0.6658, 0.5565], ["Ga", 0.3343, 0.0007, 0.5555], ["Ga", 0.1656, 0.1654, 0.5561], ["Ga", 0.3338, 0.5011, 0.5564], ["Ga", 0.4995, 0.8323, 0.5576], ["Ga", 0.5002, 0.3335, 0.5556], ["Ga", 0.6683, 0.6681, 0.5558], ["Ga", 0.8339, 0.9992, 0.5569], ["Ga", 0.6663, 0.1663, 0.5559], ["Ga", 0.8337, 0.4991, 0.5557], ["Ga", 0.0001, 0.8346, 0.5558], ["Ga", 0.0002, 0.3328, 0.5559], ["N", 0.0, 0.5, 0.542], ["N", 0.1667, 0.8333, 0.542], ["N", 0.0, 0.0, 0.542], ["N", 0.1667, 0.3333, 0.542], ["N", 0.3333, 0.6667, 0.542], ["N", 0.3333, 0.1667, 0.542], ["N", 0.5, 0.5, 0.542], ["N", 0.6667, 0.8333, 0.542], ["N", 0.5, 0.0, 0.542], ["N", 0.6667, 0.3333, 0.542], ["N", 0.8333, 0.6667, 0.542], ["N", 0.8333, 0.1667, 0.542], ["Ga", 0.0, 0.5, 0.4992], ["Ga", 0.1667, 0.8333, 0.4992], ["Ga", 0.0, 0.0, 0.4992], ["Ga", 0.1667, 0.3333, 0.4992], ["Ga", 0.3333, 0.6667, 0.4992], ["Ga", 0.3333, 0.1667, 0.4992], ["Ga", 0.5, 0.5, 0.4992], ["Ga", 0.6667, 0.8333, 0.4992], ["Ga", 0.5, 0.0, 0.4992], ["Ga", 0.6667, 0.3333, 0.4992], ["Ga", 0.8333, 0.6667, 0.4992], ["Ga", 0.8333, 0.1667, 0.4992], ["N", 0.1667, 0.6667, 0.4853], ["N", 0.3333, 1.0, 0.4853], ["N", 0.1667, 0.1667, 0.4853], ["N", 0.3333, 0.5, 0.4853], ["N", 0.5, 0.8333, 0.4853], ["N", 0.5, 0.3333, 0.4853], ["N", 0.6667, 0.6667, 0.4853], ["N", 0.8333, 1.0, 0.4853], ["N", 0.6667, 0.1667, 0.4853], ["N", 0.8333, 0.5, 0.4853], ["N", 0.0, 0.8333, 0.4853], ["N", 1.0, 0.3333, 0.4853], ["Ga", 0.1667, 0.6667, 0.4425], ["Ga", 0.3333, 1.0, 0.4425], ["Ga", 0.1667, 0.1667, 0.4425], ["Ga", 0.3333, 0.5, 0.4425], ["Ga", 0.5, 0.8333, 0.4425], ["Ga", 0.5, 0.3333, 0.4425], ["Ga", 0.6667, 0.6667, 0.4425], ["Ga", 0.8333, 1.0, 0.4425], ["Ga", 0.6667, 0.1667, 0.4425], ["Ga", 0.8333, 0.5, 0.4425], ["Ga", 0.0, 0.8333, 0.4425], ["Ga", 1.0, 0.3333, 0.4425], ["N", 0.0, 0.5, 0.4285], ["N", 0.1667, 0.8333, 0.4285], ["N", 0.0, 0.0, 0.4285], ["N", 0.1667, 0.3333, 0.4285], ["N", 0.3333, 0.6667, 0.4285], ["N", 0.3333, 0.1667, 0.4285], ["N", 0.5, 0.5, 0.4285], ["N", 0.6667, 0.8333, 0.4285], ["N", 0.5, 0.0, 0.4285], ["N", 0.6667, 0.3333, 0.4285], ["N", 0.8333, 0.6667, 0.4285], ["N", 0.8333, 0.1667, 0.4285], ["Ga", 0.0, 0.5, 0.3858], ["Ga", 0.1667, 0.8333, 0.3858], ["Ga", 0.0, 0.0, 0.3858], ["Ga", 0.1667, 0.3333, 0.3858], ["Ga", 0.3333, 0.6667, 0.3858], ["Ga", 0.3333, 0.1667, 0.3858], ["Ga", 0.5, 0.5, 0.3858], ["Ga", 0.6667, 0.8333, 0.3858], ["Ga", 0.5, 0.0, 0.3858], ["Ga", 0.6667, 0.3333, 0.3858], ["Ga", 0.8333, 0.6667, 0.3858], ["Ga", 0.8333, 0.1667, 0.3858], ["N", 0.1667, 0.6667, 0.3718], ["N", 0.3333, 1.0, 0.3718], ["N", 0.1667, 0.1667, 0.3718], ["N", 0.3333, 0.5, 0.3718], ["N", 0.5, 0.8333, 0.3718], ["N", 0.5, 0.3333, 0.3718], ["N", 0.6667, 0.6667, 0.3718], ["N", 0.8333, 1.0, 0.3718], ["N", 0.6667, 0.1667, 0.3718], ["N", 0.8333, 0.5, 0.3718], ["N", 0.0, 0.8333, 0.3718], ["N", 1.0, 0.3333, 0.3718], ["H", 0.3333, 1.0, 0.3496], ["H", 0.1667, 0.1667, 0.3496], ["H", 0.3333, 0.5, 0.3496], ["H", 0.5, 0.8333, 0.3496], ["H", 0.6667, 0.6667, 0.3496], ["H", 0.6667, 0.1667, 0.3496], ["H", 0.8333, 0.5, 0.3496], ["H", 0.0, 0.8333, 0.3496], ["H", 1.0, 0.3333, 0.3496], ["Ga", 0.0008, 0.4985, 0.9988], ["Ga", 0.1604, 0.832, 0.9995], ["Ga", 0.0015, 0.0011, 0.0015], ["Ga", 0.1648, 0.3325, 1.0], ["Ga", 0.3287, 0.6671, 0.0014], ["Ga", 0.3399, 0.1777, 0.9986], ["Ga", 0.493, 0.5051, 0.0038], ["Ga", 0.6644, 0.8356, 0.0017], ["Ga", 0.496, 0.9996, 0.999], ["Ga", 0.6697, 0.3341, 0.9999], ["Ga", 0.8227, 0.6611, 1.0], ["Ga", 0.8351, 0.1673, 0.999], ["N", 0.1629, 0.6669, 0.014], ["N", 0.3299, 0.0031, 0.0125], ["N", 0.1701, 0.1696, 0.0142], ["N", 0.3248, 0.4997, 0.0156], ["N", 0.4978, 0.835, 0.0144], ["N", 0.5053, 0.3413, 0.0142], ["N", 0.6634, 0.6701, 0.0152], ["N", 0.8321, 0.0009, 0.0139], ["N", 0.6659, 0.1646, 0.0132], ["N", 0.8357, 0.5002, 0.0137], ["N", 0.9931, 0.8289, 0.0138], ["N", 0.9983, 0.3328, 0.0139], ["Ga", 0.1655, 0.6663, 0.0566], ["Ga", 0.3328, 0.0006, 0.0558], ["Ga", 0.168, 0.1677, 0.0566], ["Ga", 0.3312, 0.4996, 0.0576], ["Ga", 0.4997, 0.834, 0.0569], ["Ga", 0.5008, 0.3337, 0.0568], ["Ga", 0.6672, 0.6676, 0.0574], ["Ga", 0.8333, 0.0007, 0.0567], ["Ga", 0.6667, 0.1661, 0.0561], ["Ga", 0.8341, 0.5, 0.0563], ["Ga", 0.9991, 0.8323, 0.0565], ["Ga", 0.9998, 0.3335, 0.0564], ["N", 0.0, 0.5, 0.0707], ["N", 0.1667, 0.8333, 0.0707], ["N", 0.0, 0.0, 0.0707], ["N", 0.1667, 0.3333, 0.0707], ["N", 0.3333, 0.6667, 0.0707], ["N", 0.3333, 0.1667, 0.0707], ["N", 0.5, 0.5, 0.0707], ["N", 0.6667, 0.8333, 0.0707], ["N", 0.5, 0.0, 0.0707], ["N", 0.6667, 0.3333, 0.0707], ["N", 0.8333, 0.6667, 0.0707], ["N", 0.8333, 0.1667, 0.0707], ["Ga", 0.0, 0.5, 0.1134], ["Ga", 0.1667, 0.8333, 0.1134], ["Ga", 0.0, 0.0, 0.1134], ["Ga", 0.1667, 0.3333, 0.1134], ["Ga", 0.3333, 0.6667, 0.1134], ["Ga", 0.3333, 0.1667, 0.1134], ["Ga", 0.5, 0.5, 0.1134], ["Ga", 0.6667, 0.8333, 0.1134], ["Ga", 0.5, 0.0, 0.1134], ["Ga", 0.6667, 0.3333, 0.1134], ["Ga", 0.8333, 0.6667, 0.1134], ["Ga", 0.8333, 0.1667, 0.1134], ["N", 0.1667, 0.6667, 0.1274], ["N", 0.3333, 1.0, 0.1274], ["N", 0.1667, 0.1667, 0.1274], ["N", 0.3333, 0.5, 0.1274], ["N", 0.5, 0.8333, 0.1274], ["N", 0.5, 0.3333, 0.1274], ["N", 0.6667, 0.6667, 0.1274], ["N", 0.8333, 1.0, 0.1274], ["N", 0.6667, 0.1667, 0.1274], ["N", 0.8333, 0.5, 0.1274], ["N", 0.0, 0.8333, 0.1274], ["N", 1.0, 0.3333, 0.1274], ["Ga", 0.1667, 0.6667, 0.1701], ["Ga", 0.3333, 1.0, 0.1701], ["Ga", 0.1667, 0.1667, 0.1701], ["Ga", 0.3333, 0.5, 0.1701], ["Ga", 0.5, 0.8333, 0.1701], ["Ga", 0.5, 0.3333, 0.1701], ["Ga", 0.6667, 0.6667, 0.1701], ["Ga", 0.8333, 1.0, 0.1701], ["Ga", 0.6667, 0.1667, 0.1701], ["Ga", 0.8333, 0.5, 0.1701], ["Ga", 0.0, 0.8333, 0.1701], ["Ga", 1.0, 0.3333, 0.1701], ["N", 0.0, 0.5, 0.1841], ["N", 0.1667, 0.8333, 0.1841], ["N", 0.0, 0.0, 0.1841], ["N", 0.1667, 0.3333, 0.1841], ["N", 0.3333, 0.6667, 0.1841], ["N", 0.3333, 0.1667, 0.1841], ["N", 0.5, 0.5, 0.1841], ["N", 0.6667, 0.8333, 0.1841], ["N", 0.5, 0.0, 0.1841], ["N", 0.6667, 0.3333, 0.1841], ["N", 0.8333, 0.6667, 0.1841], ["N", 0.8333, 0.1667, 0.1841], ["Ga", 0.0, 0.5, 0.2268], ["Ga", 0.1667, 0.8333, 0.2268], ["Ga", 0.0, 0.0, 0.2268], ["Ga", 0.1667, 0.3333, 0.2268], ["Ga", 0.3333, 0.6667, 0.2268], ["Ga", 0.3333, 0.1667, 0.2268], ["Ga", 0.5, 0.5, 0.2268], ["Ga", 0.6667, 0.8333, 0.2268], ["Ga", 0.5, 0.0, 0.2268], ["Ga", 0.6667, 0.3333, 0.2268], ["Ga", 0.8333, 0.6667, 0.2268], ["Ga", 0.8333, 0.1667, 0.2268], ["N", 0.1667, 0.6667, 0.2408], ["N", 0.3333, 1.0, 0.2408], ["N", 0.1667, 0.1667, 0.2408], ["N", 0.3333, 0.5, 0.2408], ["N", 0.5, 0.8333, 0.2408], ["N", 0.5, 0.3333, 0.2408], ["N", 0.6667, 0.6667, 0.2408], ["N", 0.8333, 1.0, 0.2408], ["N", 0.6667, 0.1667, 0.2408], ["N", 0.8333, 0.5, 0.2408], ["N", 0.0, 0.8333, 0.2408], ["N", 1.0, 0.3333, 0.2408], ["H", 0.3333, 1.0, 0.2631], ["H", 0.1667, 0.1667, 0.2631], ["H", 0.3333, 0.5, 0.2631], ["H", 0.5, 0.8333, 0.2631], ["H", 0.6667, 0.6667, 0.2631], ["H", 0.6667, 0.1667, 0.2631], ["H", 0.8333, 0.5, 0.2631], ["H", 0.0, 0.8333, 0.2631], ["H", 1.0, 0.3333, 0.2631], ["O", 0.2959, 0.0278, 0.911], ["Y", 0.6657, 0.1606, 0.933], ["Y", 0.5664, 0.4285, 0.94], ["O", 0.0623, 0.8179, 0.8336], ["Y", 0.1097, 0.2604, 0.8677], ["O", 0.4342, 0.5719, 0.8512], ["O", 0.4721, 0.5332, 0.9642], ["Y", 0.5921, 0.9646, 0.7454], ["O", 0.0051, 0.0016, 0.6562], ["O", 0.5039, 0.0213, 0.6544], ["O", 0.2476, 0.8481, 0.7032], ["O", 0.9926, 0.2318, 0.7005], ["Ta", 0.9794, 0.7967, 0.8743], ["O", 0.3406, 0.6853, 0.9613], ["Y", 0.2929, 0.6349, 0.8691], ["O", 0.1862, 0.34, 0.6522], ["O", 0.6395, 0.0069, 0.6981], ["Y", 0.4522, 0.048, 0.804], ["O", 0.1054, 0.4852, 0.8453], ["O", 0.744, 0.8095, 0.7157], ["O", 0.5466, 0.0982, 0.8886], ["O", 0.0083, 0.0092, 0.9623], ["Y", 0.4055, 0.3826, 0.8038], ["Y", 0.9527, 0.6552, 0.9353], ["O", 0.49, 0.9957, 0.9586], ["O", 0.349, 0.0981, 0.845], ["Y", 0.0518, 0.667, 0.6753], ["Y", 0.7318, 0.3702, 0.8021], ["O", 0.3496, 0.1949, 0.7093], ["O", 0.5062, 0.2563, 0.792], ["O", 0.0998, 0.7111, 0.8897], ["Y", 0.8488, 0.9631, 0.9302], ["O", 0.6956, 0.7607, 0.7818], ["O", 0.1367, 0.447, 0.902], ["O", 0.8379, 0.5959, 0.8925], ["O", 0.6606, 0.3138, 0.6519], ["Y", 0.5641, 0.6083, 0.7458], ["O", 0.5455, 0.5275, 0.6496], ["O", 0.2312, 0.0098, 0.7921], ["O", 0.9717, 0.765, 0.7721], ["O", 0.9256, 0.6983, 0.7065], ["Ta", 0.019, 0.3397, 0.9333], ["O", 0.1861, 0.7107, 0.7658], ["O", 0.3967, 0.3653, 0.7564], ["O", 0.9693, 0.8624, 0.9126], ["O", 0.5598, 0.347, 0.8937], ["O", 0.6884, 0.8286, 0.6549], ["Y", 0.8217, 0.7005, 0.8094], ["Ta", 0.4045, 0.1632, 0.8826], ["O", 0.088, 0.0092, 0.7272], ["Y", 0.7279, 0.6573, 0.6794], ["O", 0.324, 0.7571, 0.8296], ["O", 0.6186, 0.5065, 0.8229], ["Y", 0.2465, 0.569, 0.7475], ["Y", 0.9196, 0.5878, 0.745], ["O", 0.0041, 0.4854, 0.9575], ["O", 0.6563, 0.9193, 0.8451], ["O", 0.5675, 0.9312, 0.7922], ["Y", 0.9031, 0.2849, 0.7445], ["Y", 0.183, 0.1297, 0.9325], ["O", 0.3665, 0.2318, 0.9596], ["Y", 0.4009, 0.3699, 0.677], ["Ta", 0.1081, 0.4037, 0.6814], ["O", 0.9555, 0.9819, 0.8044], ["Y", 0.6192, 0.5541, 0.8694], ["O", 0.0111, 0.463, 0.6536], ["Y", 0.891, 0.8949, 0.7515], ["Ta", 0.1244, 0.0245, 0.8228], ["O", 0.0637, 0.0047, 0.8645], ["Y", 0.5046, 0.7337, 0.8139], ["Y", 0.8338, 0.9959, 0.6829], ["O", 0.945, 0.4594, 0.7782], ["O", 0.847, 0.1691, 0.9579], ["Y", 0.9371, 0.4714, 0.8726], ["O", 0.269, 0.439, 0.7057], ["O", 0.5682, 0.6102, 0.9129], ["O", 0.8744, 0.65, 0.6492], ["O", 0.6542, 0.8323, 0.9591], ["O", 0.1788, 0.8522, 0.6495], ["O", 0.8844, 0.5407, 0.8321], ["Y", 0.2132, 0.9059, 0.7475], ["O", 0.1425, 0.808, 0.9594], ["O", 0.7174, 0.0175, 0.9049], ["Y", 0.1956, 0.0128, 0.6794], ["O", 0.421, 0.7521, 0.9089], ["O", 0.1102, 0.3427, 0.7593], ["O", 0.8871, 0.1828, 0.8544], ["O", 0.8113, 0.1616, 0.6534], ["O", 0.8335, 0.0584, 0.7547], ["O", 0.7782, 0.621, 0.9608], ["Y", 0.5331, 0.2821, 0.7409], ["Y", 0.7878, 0.0689, 0.8032], ["O", 0.7107, 0.2684, 0.7111], ["O", 0.289, 0.2482, 0.8907], ["O", 0.1991, 0.2251, 0.826], ["O", 0.7238, 0.1968, 0.7752], ["O", 0.4416, 0.037, 0.7526], ["O", 0.0163, 0.1738, 0.9129], ["O", 0.3321, 0.1801, 0.6507], ["O", 0.1493, 0.3286, 0.9597], ["O", 0.6666, 0.3241, 0.9599], ["O", 0.0619, 0.5092, 0.7121], ["Ta", 0.669, 0.1758, 0.6738], ["O", 0.2953, 0.6463, 0.657], ["Y", 0.196, 0.2396, 0.7351], ["Y", 0.3172, 0.8559, 0.9312], ["Y", 0.4196, 0.824, 0.6842], ["O", 0.5786, 0.4877, 0.7086], ["O", 0.8071, 0.7547, 0.8561], ["O", 0.8576, 0.3233, 0.9097], ["Y", 0.102, 0.6375, 0.8107], ["Ta", 0.6965, 0.0745, 0.8664], ["O", 0.3986, 0.5737, 0.7817], ["Ta", 0.4948, 0.688, 0.9398], ["O", 0.451, 0.7401, 0.728], ["O", 0.6575, 0.1681, 0.8336], ["O", 0.711, 0.498, 0.7635]]}, "definitions": "The barrier for holes is the channel's valence edge less the insulator's, and that for electrons is the insulator's conduction edge less the channel's. By our own rule, the glass's valence edge passes over one filled level for every 20 anions, which in oxides usually puts it 0.2 to 0.7 eV under the highest, and with nitrogen can put it further. Its conduction edge passes over up to as many empty levels that are spread over fewer than ten atoms.", "run_times": ["r²SCAN and HSE06 on the channel's crystal (4 atoms): 11 s on 16 vCPUs (Intel Xeon).", "melt, quench and vibrations of the glass with PET-MAD, 6 runs (97 atoms): 1,615 to 3,636 s each on 4 vCPUs (AMD EPYC).", "r²SCAN relaxation of the glass in the DFT code, 6 runs (97 atoms): 122 to 611 s each on 16 vCPUs (AMD EPYC, Intel Xeon).", "levels of the glass in the DFT code, once with HSE06 and twice with dielectric-dependent PBE0, 6 runs (97 atoms): 213 to 469 s each on 16 vCPUs (AMD EPYC, Intel Xeon).", "melt and quench of the insulator on the channel with PET-MAD, 10 runs (285 atoms): 750 to 3,340 s each on 16 vCPUs (AMD EPYC, Intel Xeon).", "r²SCAN relaxation of the stack in the DFT code, 10 runs (375 atoms): 489 to 903 s each on 16 vCPUs (AMD EPYC, Intel Xeon)."]}